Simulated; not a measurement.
{"formula": "RuI3Br", "space_group": "P2_1/m", "property": "magnetic ground state among collinear orders", "method": {"name": "r²SCAN+rVV10", "program": "dft", "known_error": "On insulators without a U in our tests, it told rightly whether a magnet has a net moment or is an antiferromagnet in 124 of 135, missed measured ordered moments by 0.4 μB on average, and gave an order to 9 of 22 that really have none. Its competing phases and elements may have used any of our builds. Put on one zero, their energies agreed within 0.13 meV per atom in nine of ten, but about one magnetic run in fifty ended in another state."}, "notes": ["The moments are spins alone, and a site's is that within a sphere whose radius is about 0.4 of its atom's shortest bond. That holds only a third to three quarters of a 4d or 5d ion's spin.", "A label such as I1 counts that element's sites, in the structure's order.", "The values with spin–orbit coupling rest on a further run, with no atom moved and the spins started along c. All the others leave it out.", "Without a U, the gap in r²SCAN+rVV10 of a compound with moments on an open d shell can be several times too narrow.", "With spin–orbit coupling a gap in r²SCAN+rVV10 is usually too narrow, so it needn't be nearer the real one than the gap without.", "The magnetic orders were compared without spin–orbit coupling, which is strong on Ru, and can change which is lowest."], "caution": "Some of these results are doubtful; see the notes after them.", "values": {"magnetic_order": "antiferromagnetic", "kind_of_order_is_decided_in_this_method": true, "net_moment_μB_per_formula_unit": 0.0, "site_moments_μB": {"Ru": [1.12, -1.12], "I1": [0.16, -0.16], "Br": [0.08, -0.08]}, "with_spin_orbit": {"sizes_of_spin_moments_μB": {"Ru": 1.06, "I": {"from": 0.0, "to": 0.15}}}, "without_it_on_the_same_k_points": {"sizes_of_spin_moments_μB": {"Ru": 1.12, "I": {"from": 0.0, "to": 0.16}}}, "list_of_orders": [{"order": "spins opposed in half of the Ru–Ru pairs at 3.98 Å, all at 6.22 Å and all at 6.57 Å", "energy_meV_per_magnetic_atom": -19.1}, {"order": "the ground state's order (spins opposed in none of the Ru–Ru pairs at 3.98 Å, all at 6.22 Å and all at 6.57 Å)", "energy_meV_per_magnetic_atom": -17.1}, {"order": "spins opposed in half of the Ru–Ru pairs at 3.98 Å, none at 6.22 Å and all at 6.57 Å", "energy_meV_per_magnetic_atom": -13.3}, {"order": "spins opposed in none of the Ru–Ru pairs at 3.98 Å, none at 6.22 Å and all at 6.57 Å", "energy_meV_per_magnetic_atom": -12.7}, {"order": "spins opposed in all of the Ru–Ru pairs at 3.98 Å, all at 6.22 Å and none at 6.57 Å", "energy_meV_per_magnetic_atom": -8.2}, {"order": "parallel spins", "energy_meV_per_magnetic_atom": 0}]}, "structure": {"cell": {"a": 6.153, "b": 7.946, "c": 6.549, "beta": 93.3}, "sites": [["Ru", "2e", 0.0099, 0.25, 0.0105], ["I", "2e", 0.2855, 0.25, 0.3241], ["I", "4f", 0.2221, 0.0002, 0.8272], ["Br", "2e", 0.7411, 0.25, 0.7073]], "relaxed_in": "r²SCAN+rVV10", "starting_structure": "a calculated one from the Alexandria database"}, "ground_state": {"method": "r²SCAN+rVV10", "program": "dft", "energy_above_hull_meV_per_atom": 26}, "notes_on_the_results": {"notes": ["By their coarse meshes of k-points, the list's energies can be several meV off.", "Spins are parallel out to 3.98 Å, and opposed in all of the Ru–Ru pairs at 6.15 Å and in all at 6.55 Å. The spins form alternating (1 0 −1) layers, 4.6 Å apart.", "This is the lowest state found from 13 collinear starts. The list's distances and energies, per Ru, are from rougher runs with fewer k-points, on the structure relaxed from parallel spins. With the two compared states relaxed and with the full k-points, this state lies 22 meV per Ru below parallel spins. The order that is lowest in the list ends 0.9 meV per Ru above this one. The list leaves out further states, from −12.6 up."]}}